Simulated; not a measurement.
{"formula": "Ti8C5", "space_group": "R-3m", "property": "electric field gradients and quadrupole couplings", "method": {"name": "r²SCAN", "program": "dft", "known_error": "In our tests on 74 crystals, none a known magnet or with a U, 83 quadrupole couplings lay typically 10% from the measured ones, but small ones can be far off, and in four salts with nearly degenerate d orbitals Fe's Mössbauer splittings were mostly 1.6 to 3 times too large."}, "notes": ["The gradients are for atoms at rest. Vzz is the tensor's principal value of largest size. A coupling is the size of eQVzz/h, for the isotope's tabulated quadrupole moment Q (Stone, IAEA, INDC(NDS)-0833, 2021). A site's number counts its element's sites in the structure's order.", "At C1, C2 and C3, a coarser mesh of k-points may change the gradient by up to a quarter, or by 0.04 × 10²¹ V/m² where it is small.", "The gradients are those of the magnetic state, whose order, uneven filling of the orbitals or slight distortion can give a site a gradient or an asymmetry that the structure's symmetry forbids. Where it makes a site's atoms differ, the largest is given. An NQR line leaves out the hyperfine field of that order, which would split it.", "The remaining notes are on the crystal's structure and ground state.", "A crystal with this formula and space group has been made, but this one began from another, predicted structure, and needn't have the same arrangement of atoms."], "caution": "The crystal's structure or ground state is in some doubt; see the notes after the results.", "structure": {"cell": {"a": 3.084, "c": 58.222}, "sites": [["Ti", "6c", 0, 0, 0.0616], ["Ti", "6c", 0, 0, 0.1886], ["Ti", "6c", 0, 0, 0.3129], ["Ti", "6c", 0, 0, 0.4392], ["C", "3a", 0, 0, 0], ["C", "6c", 0, 0, 0.1253], ["C", "6c", 0, 0, 0.377]], "relaxed_in": "r²SCAN", "starting_structure": "a calculated one from the Materials Project"}, "values": {"sites": {"Ti1": {"Vzz_1e21_V_per_m2": 1.66, "asymmetry": 0.0, "Vzz_axis": "along c", "isotope": "49Ti", "quadrupole_coupling_size_MHz": 9.92, "highest_NQR_line_MHz": 2.13}, "Ti2": {"Vzz_1e21_V_per_m2": 0.93, "asymmetry": 0.0, "Vzz_axis": "along c", "isotope": "49Ti", "quadrupole_coupling_size_MHz": 5.53, "highest_NQR_line_MHz": 1.19}, "Ti3": {"Vzz_1e21_V_per_m2": 0.13, "asymmetry": 0.0, "Vzz_axis": "along c", "isotope": "49Ti", "quadrupole_coupling_size_MHz": 0.801, "highest_NQR_line_MHz": 0.172}, "Ti4": {"Vzz_1e21_V_per_m2": 0.98, "asymmetry": 0.0, "Vzz_axis": "along c", "isotope": "49Ti", "quadrupole_coupling_size_MHz": 5.87, "highest_NQR_line_MHz": 1.26}, "C1": {"Vzz_1e21_V_per_m2": 0.59, "asymmetry": 0.0}, "C2": {"Vzz_1e21_V_per_m2": 0.7, "asymmetry": 0.0}, "C3": {"Vzz_1e21_V_per_m2": 0.71, "asymmetry": 0.0}}}, "ground_state": {"method": "r²SCAN", "program": "dft", "energy_above_hull_meV_per_atom": 53, "magnetic_order": "ferromagnetic", "kind_of_order_is_decided_in_this_method": false}, "notes_on_the_results": {"notes": ["The remaining notes are on the crystal's structure and ground state.", "Another structure of this formula, one from the Materials Project in space group R-3m too but with its atoms arranged differently, lies 32 meV per atom below the crystal.", "The magnetic order is undecided, since the lowest states are too close to rank with confidence. DFT often gives a metal weak moments that the real one lacks, so this one's may not be real."]}, "run_times": {"this_property": ["r²SCAN single point with electric field gradients, 2 runs (13 atoms, spin-polarised): 22 s (512 k-points) and 38 s (1,323 k-points) on 16 vCPUs (AMD EPYC)."]}}